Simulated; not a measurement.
{"formula": "C14H14Cl2FeN3O3", "space_group": "P-1", "property": "refractive index and optical absorption", "method": {"name": "r²SCAN+rVV10 by independent particles, moved to HSE06's gap, without excitons, local fields, phonons or spin–orbit coupling", "program": "dft", "known_error": "We have no test on magnets, and in our tests on 54 other crystals with direct gaps over 1.2 eV, it missed the refractive index measured below the gap by 3% on average."}, "notes": ["The onsets share the error of HSE06's gap. In our tests on 44 magnetic insulators of 3d metals, HSE06 missed the measured gap, mostly an edge of absorption, by 0.7 eV on average, and was usually too wide.", "Coordinates of k are in the reciprocal axes of the conventional cell.", "The remaining notes are on the crystal's structure and ground state.", "Without a U, the gap in r²SCAN+rVV10 of a compound with moments on an open d shell can be several times too narrow.", "r²SCAN+rVV10 can choose the wrong magnetic order, or give one to a crystal that really has none."], "caution": "Some of these results are doubtful; see the notes after them.", "values": {"refractive_index_at_long_wavelengths": 1.76, "electronic_permittivity": 3.11, "refractive_index_at_589_nm": 1.81, "refractive_index_at_589_nm_by_polarisation": {"at 45° from a": 1.62, "at 27° from b": 1.87, "at 24° from c": 1.92}, "birefringence_at_long_wavelengths": 0.277, "birefringence_at_589_nm": 0.299, "abbe_number": 23, "onset_of_direct_absorption_at_1_per_μm_eV": 3.87, "onset_above_band_gap_eV": 0.5, "onset_of_direct_absorption_at_10_per_μm_eV": 4.3, "direct_absorption_at_589_nm_per_μm": 0, "efficiency_of_an_ideal_solar_cell_0.5_μm_thick_by_direct_absorption_percent": 0.5}, "structure": {"cell": {"a": 8.387, "b": 8.515, "c": 11.897, "alpha": 99.31, "beta": 99.34, "gamma": 111.35}, "sites": [["N", "2i", 0.1191, 0.0298, 0.3085], ["N", "2i", 0.2647, 0.8401, 0.4004], ["N", "2i", 0.265, 0.6206, 0.2194], ["H", "2i", 0.0042, 0.0804, 0.1596], ["H", "2i", 0.0406, 0.6696, 0.7301], ["H", "2i", 0.0565, 0.4098, 0.4905], ["H", "2i", 0.1963, 0.2391, 0.5889], ["H", "2i", 0.1835, 0.5195, 0.0401], ["H", "2i", 0.3034, 0.0747, 0.9244], ["H", "2i", 0.3519, 0.1579, 0.8013], ["H", "2i", 0.3309, 0.3153, 0.0425], ["H", "2i", 0.3369, 0.8493, 0.7895], ["H", "2i", 0.4749, 0.0621, 0.0912], ["H", "2i", 0.5094, 0.0161, 0.3212], ["H", "2i", 0.4813, 0.7737, 0.0666], ["H", "2i", 0.5089, 0.5076, 0.4172], ["H", "2i", 0.5048, 0.3143, 0.2367], ["Fe", "2i", 0.161, 0.8133, 0.2225], ["C", "2i", 0.0184, 0.2583, 0.3168], ["C", "2i", 0.0432, 0.1197, 0.2546], ["C", "2i", 0.0733, 0.3029, 0.4384], ["C", "2i", 0.1525, 0.2097, 0.4942], ["C", "2i", 0.1739, 0.0742, 0.4259], ["C", "2i", 0.2612, 0.9707, 0.4807], ["C", "2i", 0.2572, 0.5132, 0.1217], ["C", "2i", 0.3415, 0.4002, 0.1241], ["C", "2i", 0.3438, 0.7321, 0.4301], ["C", "2i", 0.3514, 0.6165, 0.3237], ["C", "2i", 0.4047, 0.1163, 0.8756], ["C", "2i", 0.4367, 0.3998, 0.2309], ["C", "2i", 0.4401, 0.5084, 0.3325], ["C", "2i", 0.4544, 0.9665, 0.8351], ["O", "2i", 0.3223, 0.0125, 0.5877], ["O", "2i", 0.4021, 0.7227, 0.5289], ["O", "2i", 0.432, 0.9987, 0.2446], ["Cl", "2i", 0.1175, 0.3847, 0.788], ["Cl", "2i", 0.1189, 0.8335, 0.034]], "relaxed_in": "r²SCAN+rVV10", "starting_structure": "a measured one from the Crystallography Open Database"}, "ground_state": {"method": "r²SCAN+rVV10", "program": "dft", "energy_above_hull_meV_per_atom": 222, "magnetic_order": "antiferromagnetic"}, "notes_on_the_results": {"notes": ["Every transition is moved up by 1.74 eV, which makes the least direct gap 3.37 eV, as in HSE06. That is also its band gap.", "The transition across r²SCAN+rVV10's least direct gap, at the zone-boundary point k = (0.5, −0.5, 0), is forbidden or nearly so: its Kane energy 2|p|²/m is under 0.01 eV. No transition at that point up to 3.0 eV higher has a mean Kane energy of 1 eV.", "Direct absorption that is under 1 per μm, but can still matter in a thick piece, begins at the least direct gap of 3.37 eV.", "Some polarisation reaches 1 per μm at 3.77 eV, and at 4.29 eV all of them do, a spread of 0.52 eV. The first polarisation lies nearly perpendicular to the bc plane and the last at 43° from b, 70° apart. In between, the strongest absorption falls back to 0.01 per μm, at 4.08 eV.", "Up to 10 eV, the mean ε₂, smoothed by 0.1 eV, has peaks of 1.4 at 4.4 eV, 2.8 at 6.2 eV and 3.4 at 7.2 eV.", "The shift exceeds the gap that it corrects, so the strength of the absorption near the edge is uncertain. Where that absorption is strong, the index is uncertain too, even at long wavelengths. In a magnet one shift for all transitions is crude, and those within an ion's own shell, which colour many such crystals, are missing."]}, "run_times": {"this_property": ["HSE06 single point with band energies (74 atoms, 12 k-points, bands at 6 k-points, spin-polarised): 2.3 min on 32 vCPUs (Intel Xeon).", "r²SCAN+rVV10 single point with independent-particle optics (74 atoms, 60 k-points, 324 bands, k·p interpolation between the k-points, spin-polarised): 5.2 min on 16 vCPUs (Intel Xeon).", "r²SCAN+rVV10 single point with independent-particle optics (74 atoms, 60 k-points, 1 k-point for the optics, 106 empty bands, spin-polarised): 8.2 min on 16 vCPUs (Intel Xeon).", "Together these used 4.8 vCPU-hours."]}}